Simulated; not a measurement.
{"formula": "Cu2MnAlTe4", "space_group": "I-42m", "property": "plasma frequency and Fermi velocity", "method": {"name": "r²SCAN+rVV10", "program": "The DFT code and BoltzTraP2 26.3.1", "known_error": "In our tests on 28 metals, its plasma frequencies missed the measured ones by 13% in the median and were mostly too high, most of all in the magnets Fe and FeSn, at 1.7 and 2.6 times the measured."}, "notes": ["BoltzTraP2 interpolated the bands from 288 irreducible k-points. The sums over the Fermi surface are at 300 K, without spin–orbit coupling. The plasma frequency is Drude's, unscreened. All electrons are taken to have one mean free path λ, which isn't calculated. Correlations that make electrons heavier are left out.", "These are the figures of the magnetic order that is given, and can change much with that order.", "The remaining notes are on the crystal's structure and ground state.", "r²SCAN+rVV10 can give a metal moments that are too large, or that the real one lacks, and can choose the wrong order."], "values": {"plasma_frequency_eV": 2.53, "rms_fermi_velocity_1e5_m_per_s": 4.29, "resistivity_times_mean_free_path_1e-16_ohm_m2": 36.6, "lowest_plasma_frequency_eV": 2.46, "highest_plasma_frequency_eV": 2.56, "resistivity_times_mean_free_path_along_best_axis_1e-16_ohm_m2": 35.5, "resistivity_times_mean_free_path_along_worst_axis_1e-16_ohm_m2": 38.8, "spin_polarisation_of_current_percent": 100}, "structure": {"cell": {"a": 6.026, "c": 11.99}, "sites": [["Cu", "4d", 0, 0.5, 0.25], ["Mn", "2a", 0, 0, 0], ["Al", "2b", 0, 0, 0.5], ["Te", "8i", 0.2464, 0.2464, 0.3682]], "relaxed_in": "r²SCAN+rVV10", "starting_structure": "a calculated one from the Alexandria database"}, "ground_state": {"method": "r²SCAN+rVV10", "program": "dft", "energy_above_hull_meV_per_atom": 30, "magnetic_order": "ferromagnetic"}, "notes_on_the_results": {"notes": ["The plasma frequency is 2.56 eV in the ab plane and 2.46 along c, with a root mean square of 2.53.", "The resistivity times λ is 35.5 × 10⁻¹⁶ Ω m² in the ab plane and 38.8 along c, with a harmonic mean of 36.6.", "The mean plasma frequency is 2.53 eV for the majority spin and 0.05 eV for the minority spin, which add in squares. In these sums the two spins have 0.36 and 0.00 states per eV and atom. With one relaxation time, the current's spin polarisation is 100%, in favour of the majority spin."]}, "run_times": {"this_property": ["r²SCAN+rVV10 single point with band energies, 5 runs (8 atoms, 400 k-points, spin-polarised): from 23 s (bands at 46 k-points) to 59 s (bands at 320 k-points) on 16 vCPUs (AMD EPYC), summing to 3.7 min.", "BoltzTraP2, band interpolation and Boltzmann transport, 3 runs (8 atoms, 7 bands): from 6 s (46 irreducible k-points) to 6 s (288 irreducible k-points) on 4 vCPUs (AMD EPYC), summing to 18 s.", "Together these used 60 vCPU-minutes."]}}